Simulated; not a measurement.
{"formula": "BaGdAgSe3", "space_group": "Cmcm", "property": "magnetic ground state among collinear orders", "method": {"name": "r²SCAN+rVV10", "program": "dft", "known_error": "On compounds whose moments are Gd's in our tests, it told rightly whether a magnet has a net moment or is an antiferromagnet in 74 of 88, and gave a net moment to 14 of the 68 antiferromagnets. Its competing phases and elements may have used any of our builds. Put on one zero, their energies agreed within 0.13 meV per atom in nine of ten, but about one magnetic run in fifty ended in another state."}, "notes": ["The moments are spins alone, and a site's is that within a sphere whose radius is about 0.4 of its atom's shortest bond.", "The gap in r²SCAN+rVV10 is typically 20 to 30% too narrow, by our tests."], "caution": "Some of these results are doubtful; see the notes after them.", "structure": {"cell": {"a": 4.273, "b": 14.118, "c": 10.734}, "sites": [["Ag", "4c", 0, 0.4691, 0.25], ["Ba", "4c", 0, 0.7501, 0.25], ["Gd", "4a", 0, 0, 0], ["Se", "4c", 0, 0.0793, 0.25], ["Se", "8f", 0, 0.3623, 0.0514]], "relaxed_in": "r²SCAN+rVV10", "starting_structure": "a calculated one, made by putting other elements into a structure from the Materials Project or the Crystallography Open Database and relaxing it with the learned potential PET-OMat"}, "values": {"magnetic_order": "antiferromagnetic", "kind_of_order_is_decided_in_this_method": true, "net_moment_μB_per_formula_unit": 0.0, "site_moments_μB": {"Gd": [6.99, -6.99]}, "list_of_orders": [{"order": "the ground state's order (spins opposed in all of the Gd–Gd pairs at 4.27 Å, none at 5.37 Å and half at 7.38 Å)", "energy_meV_per_magnetic_atom": -0.8}, {"order": "spins opposed in all of the Gd–Gd pairs at 4.27 Å, half at 5.37 Å and half at 7.38 Å", "energy_meV_per_magnetic_atom": -0.7}, {"order": "spins opposed in all of the Gd–Gd pairs at 4.27 Å, all at 5.37 Å and half at 7.38 Å", "energy_meV_per_magnetic_atom": -0.7}, {"order": "spins opposed in none of the Gd–Gd pairs at 4.27 Å, all at 5.37 Å and all at 7.38 Å", "energy_meV_per_magnetic_atom": -0.3}, {"order": "parallel spins", "energy_meV_per_magnetic_atom": 0}]}, "ground_state": {"method": "r²SCAN+rVV10", "program": "dft", "energy_above_hull_meV_per_atom": 0}, "notes_on_the_results": {"notes": ["By their coarse meshes of k-points, the list's energies can be several meV off.", "The lowest orders that were compared lie within 1 meV per magnetic atom of each other, so in this method the crystal would order only below about 10 K, if at all, unless other pairs of spins couple more strongly.", "Spins are opposed in all of the Gd–Gd pairs at 4.27 Å and in none at 5.37 Å. The spins form alternating (110) layers, 4.1 Å apart.", "This is the lowest state found from nine collinear starts. The list's distances and energies, per Gd, are from rougher runs with fewer k-points, on the structure relaxed from parallel spins. With the full k-points, and relaxed only where that promised a gain, this state lies 0.7 meV per Gd below parallel spins. Relaxing this order promised next to no gain, so its structure is the one to which the parallel start relaxed. The list leaves out further states, from −0.2 up."]}}